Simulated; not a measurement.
{"formula": "HfO2", "space_group": "P2_1/c", "property": "point defect", "of": {"defect": "interstitial Na"}, "method": {"name": "r²SCAN supercell at one k-point, searched from several starting structures in PBEsol, corrected for its size, and set against HSE06's band edges, with the energies of the states that are stable or nearly so from a larger supercell of 144 atoms", "program": "VASP 6.6.1, with our DFT code for the band edges and the permittivity, and pydefect 0.10.1 for the correction", "known_error": "This sort of defect wasn't checked systematically, but donors' levels deeper than 0.1 eV were 0.4 eV from measured ones on average, and anion vacancies' 0.6 eV; formation energies were 0.5 eV off for Schottky and Frenkel pairs, nearly all in halides, and a like calculation of neutral oxygen vacancies was 0.8 eV off; those tests had no larger supercell."}, "notes": ["Charges from +1 to −1 were calculated, in a supercell of 72 atoms whose images lie 9.5 Å apart. There, at one mean-value k-point, away from Γ, VASP relaxed 16 defect structures with PBEsol, and then, with r²SCAN, the best at each charge that the defect held. A relaxation stops, often at its first step in the second functional, once it is predicted to gain under 4 meV more in the first or 8 meV in the second, and that gain is counted. One that runs out of steps may have up to 50 meV left. The size correction (after Kumagai and Oba) uses a static permittivity of 15 to 20 by axis.", "Only its likeliest places were calculated, so a lower one may have been missed. Only the nearest neighbours are listed, so longer bonds may be left out. HSE06 often makes so wide a gap too narrow, by a few tenths of an eV or, in the widest, by over 2 eV, so levels may lie further from one edge or both than is given, and one just inside the true gap may be missed. The edges' error also passes into the formation energies of charged states, and of those with a shallow or localised carrier.", "The remaining notes are on the crystal's structure and ground state.", "The gap in r²SCAN is typically 20 to 30% too narrow, by our tests."], "caution": "Some of these results are doubtful; see the notes after them.", "values": {"host_band_gap_eV": 5.69, "stable_charges": [1, 0], "further_charges_may_be_stable": true, "transition_levels": [{"charges": "+1/0", "above_valence_band_eV": null, "below_conduction_band_eV": null}], "formation_energy_with_fermi_level_at_valence_band_top_eV": {"+1": -1.74, "0": null}, "formation_energy_with_fermi_level_in_mid_gap_eV": 1.11, "growth_for_these_energies": {"favours_the_defect": "most", "chemical_potentials_from_elements_at_0_K_eV": {"Na": 0.0}, "in_equilibrium_with": ["elemental Na"]}, "unpaired_electrons": {"+1": 0, "0": 1}}, "structure": {"cell": {"a": 5.115, "b": 5.181, "c": 5.296, "beta": 99.48}, "sites": [["Hf", "4e", 0.2238, 0.0419, 0.2918], ["O", "4e", 0.0519, 0.7424, 0.5216], ["O", "4e", 0.4302, 0.1667, 0.6556]], "relaxed_in": "r²SCAN", "starting_structure": "a measured one from the Crystallography Open Database"}, "ground_state": {"method": "r²SCAN", "program": "our DFT code", "energy_above_hull_meV_per_atom": 0, "magnetic_order": "none"}, "notes_on_the_results": {"notes": ["Aligned by the mean electrostatic potential, HSE06's valence-band top lies 0.69 eV below r²SCAN's, and its conduction-band bottom 0.45 eV above r²SCAN's, whose gap is 4.55 eV with the supercell's settings. These values leave out spin–orbit coupling, which hardly changes the ground state's gap. Unless it is said below, a deep level stays put while those edges move, so its depth changes by that edge's shift.", "With r²SCAN, VASP also relaxed the states that are stable or nearly so in a larger supercell, of 144 atoms whose images lie 12.4 Å apart, and corrected them likewise. That changed their energies by −0.02 eV at +1 and 0.00 eV at 0 with the electron trapped. The results include those changes, while the structures, the relaxation that follows a capture and any other state's energy are the first cell's. Counting from the valence-band top, the first cell alone gave (+1/0) at 5.13 eV. Not all of that is settled.", "It isn't known whether the defect can turn negative.", "At a charge of +1, it has 5 O at 2.04 to 2.23 Å and 1 Hf at 2.44 Å. At a charge of 0 the defect has the localised electron. 45% of its orbital is on one Hf, with 22% in all on two more Hf nearby. The first Hf's 7 bonds to O, of 2.05 to 2.30 Å, change by between −0.01 and +0.08 Å.", "The following capture's numbers are only for information, and aren't settled, since the energy of one of its two charges isn't. At a charge of 0 the defect can capture a hole from the valence-band top, which frees 5.15 eV. The atoms then move, by 1.9 amu^½ Å in mass-weighted distance, and give 0.78 eV to phonons, so the emission peaks at 4.37 eV. Of that relaxation, 0.32 eV is the correction for the cell's size, mostly for the ions' polarisation beyond it. The motion and its forces are only those within the cell. By the forces that set off that motion, the phonons' mean energy is 65 meV, and so the Huang–Rhys factor is 12. That makes the band 0.53 eV wide at half its height in the cold, and 0.58 eV at 300 K. The two states' parabolas cross 6.1 eV up, which is the classical barrier to capture without light. Any error in HSE06's gap passes into these energies.", "At a charge of 0 the electron is loosely trapped. In our tests such ones came out up to 1.1 eV deeper than in HSE06, so that charge's energy and levels aren't settled.", "These numbers aren't settled, and are only for information. With the Fermi level at the valence-band top, the formation energy came out at 3.41 eV at a charge of 0. A localised carrier's energy is from an orbital of the distorted cell without it, and moves with its band edge from r²SCAN to HSE06. Counted from the valence-band top, the runs put the level (+1/0) at 5.15 eV.", "With the Fermi level less than 1.74 eV above the valence-band top its energy is below zero, so it would form until it had pushed the Fermi level back.", "The functionals r²SCAN and HSE06 agree that this defect can turn positive (a donor level), and that it is stable at a charge of +1 and 0. A level counts here however deep it is, and needn't dope the crystal. Further charges may be stable in each. No level has a value in two of them. These results aren't independent: the hybrid starts from r²SCAN's structures and spins and tries no other charge, and r²SCAN takes HSE06's band edges. The defect wasn't calculated in DD-RSH-CAM.", "Across a series of dopants between the atoms in this crystal, r²SCAN, HSE06 and DD-RSH-CAM agree on the trend of the levels that all three give as values. Among 7 dopants, 33 pairs of those levels have the same charges and lie at least 5% of the gap apart in some functional, and all three put 33 of these pairs in the same order. That leaves out any level that one of them doesn't settle, on which they may agree less. On whether a dopant can turn positive, negative, both or neither anywhere in the gap, they agree for 6 of the 6 whose stable charges all three give."]}, "run_times": {"this_property": ["Our DFT code, r²SCAN single point (12 atoms, 72 k-points): 15 s on 4 vCPUs (Intel Xeon).", "Our DFT code, HSE06 single point with band energies (12 atoms, 40 k-points, bands at 5 k-points): 63 s on 16 vCPUs (Intel Xeon).", "Our DFT code, r²SCAN single point with band energies (12 atoms, 126 k-points, bands at 4 k-points): 15 s on 4 vCPUs (Intel Xeon).", "Our DFT code, r²SCAN DFPT Γ-point phonons, permittivity and Born charges with their ground state (12 atoms, 72 k-points, further k-points of its own for the field's response): 29 s on 16 vCPUs (Intel Xeon).", "pydefect, finite-size charge corrections, 25 runs: 2 to 4 s each on 4 vCPUs, summing to 63 s.", "Its runs, timed or not, include those on the perfect crystal, and any on an element, but not those behind its hull of competing phases."]}}